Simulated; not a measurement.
{"formula": "BaZn2Si2O7", "space_group": "Cmcm", "property": "point defect", "of": {"defect": "Al on Zn's site"}, "method": {"name": "HSE06 supercell at one k-point, with the atoms held where r²SCAN left them after a search in PBEsol, and corrected for its size", "program": "VASP 6.6.1, with our DFT code for the band gap and the permittivities, and pydefect 0.10.1 for the correction", "known_error": "Twenty donors' levels were 0.13 eV from measured ones on average, but the eight deeper than 0.1 eV were 0.3 off and the worst 1.2."}, "notes": ["Charges from +1 to −1 were calculated, in a supercell of 72 atoms whose images lie 10.1 Å apart. There, at one mean-value k-point, away from Γ, VASP relaxed nine defect structures with PBEsol, and then, with r²SCAN, the best at each charge that the defect held. A relaxation stops, often at its first step in the second functional, once it is predicted to gain under 4 meV more in the first or 8 meV in the second, and that gain is counted. One that runs out of steps may have up to 50 meV left. The size correction (after Kumagai and Oba) uses a static permittivity of 8.1 to 10.4 by axis.", "Only the nearest neighbours are listed, so longer bonds may be left out.", "The remaining notes are on the crystal's structure and ground state.", "The gap in r²SCAN is typically 20 to 30% too narrow, by our tests."], "caution": "Some of these results are doubtful; see the notes after them.", "values": {"host_band_gap_eV": 5.27, "stable_charges": [1, 0], "further_charges_may_be_stable": true, "transition_levels": [{"charges": "+1/0", "above_valence_band_eV": 5.2, "below_conduction_band_eV": 0.07, "kind": "shallow donor"}]}, "structure": {"cell": {"a": 12.96, "b": 7.838, "c": 6.625}, "sites": [["Ba", "4c", 0, 0.2335, 0.25], ["Zn", "8e", 0.2747, 0, 0], ["Si", "8g", 0.1187, 0.7962, 0.25], ["O", "4c", 0, 0.881, 0.25], ["O", "8g", 0.1929, 0.9663, 0.25], ["O", "16h", 0.1317, 0.3104, 0.5445]], "relaxed_in": "r²SCAN", "starting_structure": "a calculated one from the Materials Project"}, "ground_state": {"method": "r²SCAN", "program": "our DFT code", "energy_above_hull_meV_per_atom": 0, "magnetic_order": "none"}, "notes_on_the_results": {"notes": ["VASP then ran HSE06 on three of the defect's structures and on the perfect cell, with the atoms held. Those are the states that were stable in r²SCAN or might become so, and the hybrid hasn't tested any other charge. The valence-band top is the perfect cell's highest level, moved by r²SCAN's step from its k-point to the true top, and the gap of 5.3 eV is HSE06's by our DFT code.", "As the Fermi level rises through the gap, the defect's charge goes from +1 to 0. (+1/0) is shallow: no deeper state of its electron was found, and a hydrogen-like model with a calculated band mass of 0.42 free-electron masses binds it by roughly 0.072 eV. No negative state was found to be stable in the gap (but no starting structure put a second electron into the first one's distortion).", "Counting from the valence-band top, the study from r²SCAN's energies, in the same gap, has (+1/0) at 5.14 eV. That study's energy at a charge of 0 isn't plain r²SCAN's, whose self-interaction tends to spread a carrier. The trapped electron's energy is taken from its orbital, as calculated in the same structure without that carrier. Not all of that study's levels are settled.", "At a charge of +1, it has 4 O at 1.76 to 1.80 Å, where Zn had 4 O at 1.94 to 1.98 Å.", "At a charge of −1 the extra electrons spread widely from each of the search's usual starting structures that settled in PBEsol, whose conduction band lies too low. So four distorted starting structures were relaxed again at a k-point where that band lies 0.88 eV higher. The lowest structure that kept those electrons localised was relaxed in r²SCAN at the usual k-point, and kept them there too.", "A shallow level's depth isn't the hybrid's own, since the model takes its mass and permittivity from the study in r²SCAN. HSE06 often makes so wide a gap too narrow, by a few tenths of an eV or, in the widest, by over 2 eV, so levels may lie further from one edge or both than is given, and one just inside the true gap may be missed.", "The remaining notes are on the crystal's structure and ground state.", "The crystal's relaxation began in space group Cmc2_1 with 24 atoms in the primitive cell, and ended within 0.03 Å of the higher symmetry of space group Cmcm."]}, "run_times": {"this_property": ["Our DFT code, r²SCAN single point (24 atoms, 36 k-points): 12 s on 4 vCPUs (AMD EPYC).", "Our DFT code, HSE06 single point with band energies (24 atoms, 3×3×3 k-mesh, bands at 1 k-point): 62 s on 16 vCPUs (AMD EPYC).", "Our DFT code, r²SCAN single point with band energies (24 atoms, 64 k-points, bands at 4 k-points): 19 s on 4 vCPUs (AMD EPYC).", "Our DFT code, r²SCAN DFPT Γ-point phonons, permittivity and Born charges with their ground state (24 atoms, 36 k-points, further k-points of its own for the field's response): 44 s on 16 vCPUs (AMD EPYC).", "pydefect, finite-size charge corrections, 14 runs: 2 to 6 s each on 4 vCPUs, summing to 45 s.", "Its runs, timed or not, include those on the perfect crystal, and the semilocal search for the defect's structures."]}}